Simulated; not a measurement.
{"formula": "MgNi2F6", "space_group": "P-31m", "property": "effective masses", "method": {"name": "r²SCAN+U without spin–orbit coupling or phonons, as the bare bands' conductivity masses, averaged over each edge's carriers at 300 K", "program": "The DFT code and BoltzTraP2 26.3.1"}, "notes": ["A carrier's mass is the harmonic mean over directions.", "The distance to the next band is the least at one k-point, among the states within 0.1 eV of the edge.", "The moments are held in their order, which a real crystal may have lost at 300 K. Another order, even of nearly the same energy, can halve or double a heavy mass.", "Values are capped at 50 mₑ. A heavier mass is only rough, and the interpolation's noise can make it far too light.", "These masses can depend strongly on the U, and with the same U two codes differed by a quarter in one of our tests. Real carriers in such a crystal may hop as small polarons, which are left out.", "The remaining notes are on the crystal's structure and ground state.", "In our tests on five chlorides and bromides, the gap in r²SCAN with a U was up to 1.5 eV too narrow. We have tested no fluoride, whose gap may be several eV too narrow.", "r²SCAN+U can choose the wrong magnetic order, or give one to a crystal that really has none."], "caution": "Some of these results are doubtful; see the notes after them.", "values": {"electron_mass_mₑ": 43, "electron_masses_by_direction_mₑ": {"in the ab plane": 33, "along c": "over 50"}, "electron_density_of_states_mass_mₑ": 32, "effective_density_of_conduction_states_at_300_K_per_cm3": 4.5e+21, "distance_to_the_next_conduction_band_of_its_spin_eV": 0.04, "hole_mass_mₑ": 27, "hole_masses_by_direction_mₑ": {"in the ab plane": 20, "along c": "over 50"}, "hole_density_of_states_mass_mₑ": 26, "effective_density_of_valence_states_at_300_K_per_cm3": 3.3e+21, "distance_to_the_next_valence_band_of_its_spin_eV": 0.0}, "structure": {"cell": {"a": 5.041, "c": 4.436}, "sites": [["Mg", "1a", 0, 0, 0], ["Ni", "2d", "1/3", "2/3", 0.5], ["F", "6k", 0.3305, 0, 0.2554]], "relaxed_in": "r²SCAN+U (U = 2.4 eV on Ni)", "starting_structure": "a calculated one from the Alexandria database"}, "ground_state": {"method": "r²SCAN+U", "program": "dft", "energy_above_hull_meV_per_atom": 28, "magnetic_order": "antiferromagnetic", "kind_of_order_is_decided_in_this_method": false}, "notes_on_the_results": {"notes": ["Electrons: 32.9 mₑ in the ab plane and 120 along c, with a harmonic mean of 43.3. Their density-of-states mass, with all bands and valleys, is 31.8 mₑ. At the edge's own wavevector, the next band of its spin lies 0.11 eV higher. Among the states within 0.1 eV of the edge, that vertical distance falls to about 0.04 eV.", "Holes: 19.7 mₑ in the ab plane and 96 along c, with a harmonic mean of 26.8. Their density-of-states mass, with all bands and valleys, is 25.8 mₑ. At the edge's own wavevector, the next band of its spin lies 0.18 eV lower. Among the states within 0.1 eV of the edge, that vertical distance falls to zero.", "The magnetic cell is twice as large as the crystal's primitive cell. That folds the bands, so the next band can be the same one, brought from another wavevector.", "The interpolation failed our checks on a uniform k-mesh of 320 points, so these masses are from one of 1,008, with any finer points near the band edges.", "The remaining notes are on the crystal's structure and ground state.", "The magnetic order is undecided, since the lowest states are too close to rank with confidence.", "The gap depends on the order: in r²SCAN+U and on the same k-points, another state, with a net moment of 4.0 μB per formula unit, has a gap that is 0.15 eV narrower."], "on_the_method": {"known_error": "We have no test on magnets or on bands as narrow as its electrons' and holes', whose masses depend strongly on the functional and the U, and whose real carriers often hop as small polarons."}}, "run_times": {"this_property": ["r²SCAN+U single point with band energies, 11 runs (18 atoms, 320 k-points, spin-polarised): from 7 s (bands at 1 k-point) to 35 s (bands at 320 k-points) on 16 vCPUs, summing to 3.8 min.", "BoltzTraP2, band interpolation and Boltzmann transport, 2 runs (18 atoms, 26 bands): 13 s (40 irreducible k-points) and 25 s (372 irreducible k-points) on 4 vCPUs (AMD EPYC).", "Together these used 64 vCPU-minutes."]}}